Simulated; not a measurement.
{"formula": "Sc3CSe2", "space_group": "Immm", "property": "relaxed structure and formation energy", "method": {"name": "r²SCAN", "program": "dft", "known_error": "On compounds other than oxides and halides in our tests, it missed measured formation enthalpies by 0.06 eV per atom and volumes by 1.6% on average. Its competing phases and elements may have used any of our builds. Put on one zero, their energies agreed within 0.13 meV per atom in nine of ten, but about one magnetic run in fifty ended in another state."}, "notes": ["A learned potential took the relaxation's first steps, and DFT finished it. No distortion of lower symmetry was looked for, except any that an order of spins or orbitals brings, so the crystal may be unstable against one.", "The hull is built from a list of measured and predicted phases of these elements, in the same method. Most of those were relaxed by a learned potential and then loosely by DFT, which in a few left the potential's cell as it was.", "In our tests the cohesive energies of 22 transition metals missed by 0.4 eV per atom on average, and a compound carries its elements' errors in proportion.", "The states at the Fermi level are averaged over about 0.1 eV.", "A label such as Sc1 counts that element's sites, in the structure's order.", "The formation energy is relative to hcp Sc (ferromagnetic in r²SCAN, unlike the real metal; the moments lower that metal by about 40 meV per Sc atom), graphite and trigonal Se."], "values": {"formation_energy_eV_per_atom": -1.502, "energy_above_hull_meV_per_atom": 46, "cohesive_energy_eV_per_atom": 5.63, "band_gap_eV": 0.0, "states_at_fermi_level_per_eV_per_atom": 0.34, "unenhanced_sommerfeld_coefficient_mJ_per_K2_per_mol_of_atoms": 0.79, "density_g_per_cm3": 4.75, "volume_Å3_per_atom": 17.78, "magnetic_order": "none", "dimensions_of_bonding": 3, "is_polar": false, "nearest_neighbours_Å": {"Sc–C": 2.32, "Sc–Se": 2.66}, "neighbours": {"Sc1": "2 C at 2.60 Å, 4 Se at 2.69 Å and 10 Sc (8 at 3.48 and 2 at 3.55 Å) [ScC₂Se₄ octahedron, angles 83 to 97°]", "Sc2": "2 C at 2.32 Å (100° apart), 4 Se (2 at 2.66 and 2 at 2.88 Å) and 7 Sc (1 at 2.98, 4 at 3.48 and 2 at 3.55 Å) [ScC₂Se₄ octahedron, angles 76 to 100°]", "C": "6 Sc (4 at 2.32 and 2 at 2.60 Å)", "Se": "6 Sc (2 at 2.66, 2 at 2.69 and 2 at 2.88 Å)"}, "lowest_mixture_of_other_formulas": [{"formula": "Sc6CSe5", "space_group": "C2/m", "share_of_atoms": 0.5, "formation_energy_eV_per_atom": -1.71, "structure_is_by_analogy": true}, {"formula": "Sc2CSe", "space_group": "P6_3/mmc", "share_of_atoms": 0.5, "formation_energy_eV_per_atom": -1.387, "structure_is_from": "OQMD"}], "energy_above_that_mixture_meV_per_atom": 46}, "structure": {"cell": {"a": 3.554, "b": 5.204, "c": 11.532}, "sites": [["Sc", "2a", 0, 0, 0], ["Sc", "4i", 0, 0, 0.3709], ["C", "2d", 0.5, 0, 0.5], ["Se", "4j", 0.5, 0, 0.1749]], "relaxed_in": "r²SCAN", "before_relaxation": {"source": "a calculated one from the Alexandria database", "space_group": "Immm", "cell": {"a": 3.559, "b": 5.216, "c": 11.607}, "sites": [["Sc", "2a", 0, 0, 0], ["Sc", "4i", 0, 0, 0.3719], ["C", "2d", 0.5, 0, 0.5], ["Se", "4j", 0.5, 0, 0.1757]]}}, "notes_on_the_results": {"notes": ["Through its 2 C and 4 Se, each Sc shares edges with 12 Sc, and corners with 6 Sc (Sc–C/Se–Sc 157 to 180°).", "Another structure of this formula, one built by analogy with a form of Sc₃PSe₂, in space group C2/m, lies 46 meV per atom below the crystal. That structure has a formation energy of −1.548 eV per atom and 17.7 Å³ per atom, and is listed with 12 atoms in its primitive cell. On its own mesh of k-points, that structure's gap is zero in r²SCAN.", "No lower state came from starting with parallel or opposed spins."]}, "run_times": {"relaxation_and_ground_state": ["The learned potential PET-MAD, first guess at the structure, which DFT may not use (6 atoms): 10 s on 4 vCPUs (Intel Xeon).", "r²SCAN single point, 10 runs: from 7 s (6 atoms, 96 k-points, spin-polarised) to 21 s (12 atoms, 160 k-points, spin-polarised, light settings) on 4 vCPUs (AMD EPYC), summing to 1.9 min.", "r²SCAN single point, 3 runs (12 atoms, spin-polarised, light settings): from 11 s (216 k-points) to 13 s (240 k-points) on 16 vCPUs (AMD EPYC), summing to 36 s.", "r²SCAN relaxation, 2 runs (6 atoms, 5 steps): 8 s (432 k-points) and 12 s (960 k-points) on 16 vCPUs (AMD EPYC).", "r²SCAN single point with band energies (6 atoms, 480 k-points, bands at 408 k-points): 7 s on 16 vCPUs (AMD EPYC).", "Together these used 25 vCPU-minutes."]}}